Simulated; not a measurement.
{"series": "Crystals of Ga2 with 2 ligands bound by 1 C, 2 ligands bound by 1 N, 2 ligands bound by 1 N to 2 metal atoms", "what_changes": "the ligands, or the crystal's form", "about": "These values are gathered from the members' own records, and the series may have further members that aren't given here. A pair of members is compared in the methods that have both. The methods disagree on it if two put it in opposite orders, each by more than any stated margin, and it's otherwise too close to tell if one is within that margin. Signs are counted likewise. A percentage is null where the mean size is within the margin. Agreement between methods doesn't show that they're right.", "quantities": [{"quantity": "the static energy of sublimation, in kJ/mol", "methods_and_checks": ["Plane-wave PAW DFT in VASP 6.6.1, at 520 eV, without spin–orbit coupling. rev-vdW-DF2 relaxed the crystal, with its cell and in its starting symmetry unless a mode at Γ proved clearly unstable, and the free molecule. r²SCAN-D4, r²SCAN+rVV10 and, in all but the dearest crystals, PBE0-D4 are single points on those structures. The compound is taken to stay this crystal and to evaporate whole: melting, other crystal forms, the loss of a ligand and decomposition weren't calculated, so a value doesn't show that it can be sublimed. In a check against measurements, rev-vdW-DF2 met our marks for enthalpies and temperatures, but missed our mark for changes between like compounds. They're mostly halides, carbonyls, cyclopentadienyls and β-diketonates, with no amide or alkoxide. Some vibrations, single points and gases' shapes were redone after its first scores. On 69 measured crystals the enthalpy's mean error was 13% in rev-vdW-DF2, 13% in r²SCAN-D4, 19% in r²SCAN+rVV10 and 11% in PBE0-D4, with biases of +8%, +3%, +17% and +3%. Part of that is the measurements', as two of one compound differ by 13% on average, in the 39 that have several. In rev-vdW-DF2 the change between 92 like pairs was off by 14 kJ/mol (81% of its mean size), with the right sign in 40 of the 53 changes of 10 kJ/mol or more. On 29, the kelvins at which a measured pressure is reached were off by 8%, 12%, 8% and 12%, in that order of methods, and the pressures by a mean 1.0, 1.6, 1.0 and 1.7 powers of ten. For the 16 metal-organics, hypothetical packings included, log10 of the calculated pressure over the measured one averaged +1.2, +1.9, +0.1 and +2.4, and 9 M(acac)3's entropies of sublimation were 12 to 20% too high, which r²SCAN+rVV10's high enthalpies offset. Hypothetical packings were off by 24% in 25 enthalpies and 15% in 6 temperatures, in rev-vdW-DF2. The worst temperature, ZrBr4's, was off by -44%."], "members": [{"member": "Ga2(NMe2)4(Me)2 (NMe2 is C[N-]C; Me is [CH3-]) in P2_1/c, COD 4320545", "rev-vdW-DF2": 106.7, "r²SCAN-D4": 103.3, "r²SCAN+rVV10": 113.6, "PBE0-D4": 97.1}, {"member": "Ga2(hmds)2(Me)2(NH2)2 (hmds is C[Si](C)(C)[N-][Si](C)(C)C; Me is [CH3-]; NH2 is [NH2-]) in P2_1/c, COD 4111422", "rev-vdW-DF2": 154.6, "r²SCAN-D4": 142.3, "r²SCAN+rVV10": 155.5, "PBE0-D4": 141.1}], "agreement": {"margin": 2.0, "all methods": {"on_each_member's_sign": {"agree": 2, "disagree": 0}, "on_each_pair's_order": {"agree": 1, "disagree": 0}}, "r²SCAN-D4 against rev-vdW-DF2": {"on_each_member's_sign": {"agree": 2, "disagree": 0}, "on_each_pair's_order": {"agree": 1, "disagree": 0}, "mean_difference": -7.85, "mean_absolute_difference_as_percent_of_the_mean_size": 6.0, "mean_absolute_difference_in_changes_between_members_as_percent_of_their_mean_size": 18.6}, "r²SCAN+rVV10 against rev-vdW-DF2": {"on_each_member's_sign": {"agree": 2, "disagree": 0}, "on_each_pair's_order": {"agree": 1, "disagree": 0}, "mean_difference": 3.9, "mean_absolute_difference_as_percent_of_the_mean_size": 3.0, "mean_absolute_difference_in_changes_between_members_as_percent_of_their_mean_size": 12.5}, "PBE0-D4 against rev-vdW-DF2": {"on_each_member's_sign": {"agree": 2, "disagree": 0}, "on_each_pair's_order": {"agree": 1, "disagree": 0}, "mean_difference": -11.6, "mean_absolute_difference_as_percent_of_the_mean_size": 8.8, "mean_absolute_difference_in_changes_between_members_as_percent_of_their_mean_size": 8.1}}}]}